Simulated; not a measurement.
{"what": "The least recoil energy that knocks H₂O off a surface, as in sputtering and in the ion step of plasma atomic layer etching", "surface": "a rearranged form of amorphous HfO₂ with F, then modified (added HF: 2 in the cell, or 1.7 per nm²)", "kick": "It's given to the group H₂O, led by its O, along the outward normal. All its atoms get the same velocity, whereas a real collision usually hits one. Of a recoil of the O alone, only 89% would be the motion of the group as a whole, so its threshold could be quite different.", "series": "Other records change the material, its ending, the modifier, its coverage, the kicked atoms or the angle.", "method": "Born–Oppenheimer molecular dynamics in plane-wave PAW DFT, with r²SCAN in VASP, a cutoff of 400 eV and no dipole correction. It has Γ alone, Gaussian smearing of 0.08 eV, whose free energy it follows, and the PAW files F, H, Hf_pv and O.", "search": "The kicked atoms are given one common velocity, and the rest start still, at 0 K. Velocity Verlet moves them on VASP's forces, with no thermostat and a time step that keeps each move under about 0.1 Å. As bonds stretch, the electrons are solved again from spin-polarised starts, and a lower state is taken. A trial near the threshold then goes back to about where that state became the lower. The energy that it still gains is added to the outward motion of the kicked atoms and their ligands. A trial ends once the leading atom has turned back, or has come clear, with whatever it carries, by 2.5 Å more than the covalent radii's sum and at least 4 Å, or by 0.8 Å less once it's over the whole slab and pulled by under 0.2 eV/Å. One that does neither in 1.6 ps or 700 steps, or that nears the slab's next image, counts as not leaving. One that is clear counts as leaving if it has energy to spare. That is its kinetic energy along the normal, less the binding that remains and the numerical drift of the total energy, of which a hot molecule, or one with atoms that weren't kicked, is charged only its rise's share. The binding comes from the slab and the fragment calculated apart, each neutral and as it stands. Kicks are tried until one that takes it off and one that doesn't lie within 6%. That assumes that a stronger kick never does less, which can fail where the atom runs into others or can take them with it. Where that seemed likely, a weaker kick was tried too.", "limits": "This is one site and one direction, and counts only the first flight. What leaves is taken to be neutral, and the electrons stay in their lowest state that was found. Their total spin is free to change, which a real flight may be too quick for, and would then cost more. There are no vibrations, which would spread the threshold, and no spin–orbit coupling, which would lower it for a heavy open-shell atom. It isn't the ion energy at which sputtering begins, since an ion passes on only part of its energy, and that has to be turned outwards.", "check_against_measurements": "Three thresholds in r²SCAN were checked against electron-beam damage. A threshold's largest part is the energy to free an atom, which was checked by 24 elements' cohesive energies, without zero-point or spin–orbit terms. In r²SCAN those are a mean of 0.36 eV (6%) off, and the differences between elements 0.51 eV (25%), of which 94% have the right sign. The three thresholds meet the marks that were set beforehand, and those differences miss theirs, of 20%. Neither check has a surface of this sort, so it's unchecked.", "slab": "Hf₂₈F₁₀H₈O₅₅, over 119 Å². The slab was cut from a glass that the learned potential PET-MAD-S 1.6 quenched from the melt, and that r²SCAN+rVV10 relaxed to zero stress. Its lower part is held, and carries three split water molecules. That potential placed the water, and annealed the slab, and r²SCAN+rVV10 then chose among several forms. The top's F atoms took the places of the hydroxyls from four split water molecules. This is one patch of 1.2 nm² of one glass, whose sites differ from each other and from other patches'. All that, and any count in its name, describes the surface as it was first made. A further search with nothing added, on learned potentials and then in DFT, found a rearranged form, which is the start here. Its energy against the first, in eV a cell, is -0.29 in r²SCAN+rVV10, -0.28 in RPBE and -0.23 in rev-vdW-DF2. Back bonds broken: 5 Hf–F and 4 Hf–O. New ones: 3 Hf–O and 4 Hf–F. A real surface needn't have this form. The modified layer is the lowest, in r²SCAN+rVV10 in our DFT code, of those that learned potentials proposed after 4,040 trial structures. A plasma leaves a layer that is less ordered, and often thicker. Its lattice is r²SCAN+rVV10's, from our DFT code. Its free atoms were relaxed in r²SCAN in VASP, to a largest force of 0.04 eV/Å.", "threshold_in_r²SCAN": {"eV": 1.64, "between_eV": [1.627, 1.717], "found": "where the spare energy vanishes, by interpolation", "the_O_leaves_just_above_it_as": "H₂O", "ratio_to_the_frozen_removal_energy": 0.92}, "the_kicked_atoms": {"about": "In r²SCAN, before the kick. Bonds are judged by distance, up to 1.25 times the covalent radii's sum, but none is counted between a compound's cations, and only one for an H on a non-metal. Bader's charges scatter by about 0.1 e between like atoms.", "kicked_mass_Da": 18.0, "depth_of_the_O_under_the_highest_atom_Å": 0.58, "bonds_to_the_rest_Å": {"O–Hf": [2.24]}, "bonds_within_the_group_Å": {"O–H": [0.97, 0.99]}, "Bader_charges_e": {"the_kicked_O": -1.34, "the_whole_group": 0.08, "mean_of_the_atoms_that_hold_it": {"Hf": 2.76}}, "the_slab's_gap_on_these_k_points_eV": 4.36}, "frozen_removal_energy": {"about": "The energy to take the kicked atoms far away with every atom frozen, theirs and the slab's, as single points on the r²SCAN structure. The slab and the free atoms are each neutral, and each the lowest that a few starting spins led to. The other methods start from r²SCAN's electronic states, and only rVV10 has long-range dispersion. Nothing relaxes, so it's more than a desorption energy.", "eV": {"r²SCAN": 1.79, "r²SCAN+rVV10": 1.91, "PBEsol": 1.72, "RPBE": 1.12, "HSE06": 1.63}, "the_methods": "agree that it costs energy", "spread_eV": 0.79, "spread_%_of_r²SCAN's": 44.4, "moments_in_r²SCAN_μB": {"free H₂O": 0, "the slab that is left": 0.0}}, "trials_in_r²SCAN": [{"kick_eV": 1.627, "outcome": "H₂O comes clear, but would fall back", "after_fs": 81, "steps_calculated": 54, "highest_rise_of_the_group's_centre_Å": 2.06, "binding_that_remains_eV": 0.17, "spare_eV": -0.01, "drift_of_the_total_energy_%_of_the_kick": 5.0}, {"kick_eV": 1.717, "outcome": "H₂O leaves", "after_fs": 75, "steps_calculated": 50, "highest_rise_of_the_group's_centre_Å": 2.06, "binding_that_remains_eV": 0.17, "spare_eV": 0.07, "drift_of_the_total_energy_%_of_the_kick": 4.5}, {"kick_eV": 2.806, "outcome": "H₂O leaves", "after_fs": 46, "steps_calculated": 31, "highest_rise_of_the_group's_centre_Å": 2.07, "kinetic_energy_along_the_normal_eV": 1.38, "binding_that_remains_eV": 0.17, "spare_eV": 1.13, "drift_of_the_total_energy_%_of_the_kick": 2.6}], "the_slowest_flight_that_left": {"about": "In r²SCAN, after the kick of 1.717 eV. The rise, the kinetic energy and the pull are along the normal, for the centre of mass of the kicked atoms with any ligands that hung on them, less any that have broken away. Their moment is that within the PAW spheres, which hold only part of it.", "columns": ["fs", "rise_Å", "kinetic_energy_eV", "the_cell's_potential_energy_eV", "pull_back_eV_per_Å", "moment_μB"], "rows": [[13.3, 0.54, 1.25, 0.46, 1.15, 0.0], [28.3, 1.02, 0.77, 0.91, 0.8, 0.0], [47.8, 1.52, 0.47, 1.14, 0.42, 0.0], [71.8, 2.0, 0.33, 1.27, 0.19, 0.0]], "hardest_pull_eV_per_Å": 1.19, "at_a_rise_of_Å": 0.48, "as_H₂O_comes_clear": {"angle_from_the_normal_deg": 12, "kinetic_energy_of_its_sideways_motion_eV": 0.02, "kinetic_energy_of_its_rotation_and_vibration_eV": 0.0, "kinetic_energy_of_the_slab_eV": 0.19, "largest_move_of_an_atom_of_the_slab_Å": 0.45}}, "tests_of_the_method": {"The frozen removal energy in r²SCAN on a shifted 2×2 mesh": {"eV": 1.79, "difference_eV": 0.0, "difference_%": 0.1}}, "structure": {"about": "In Å, with atoms counted from 0.", "cell": [[11.045, 0.0, 0.0], [-0.301, 10.819, 0.0], [0.0, 0.0, 26.6]], "symbols": ["O", "O", "O", "Hf", "Hf", "O", "O", "O", "Hf", "O", "Hf", "Hf", "O", "O", "O", "O", "O", "Hf", "O", "Hf", "Hf", "O", "O", "O", "O", "O", "O", "Hf", "O", "O", "Hf", "O", "Hf", "Hf", "O", "Hf", "O", "O", "O", "Hf", "O", "H", "H", "O", "H", "H", "O", "H", "H", "O", "Hf", "O", "O", "O", "O", "O", "Hf", "Hf", "O", "O", "Hf", "O", "O", "Hf", "O", "O", "O", "O", "Hf", "O", "Hf", "O", "Hf", "O", "O", "O", "O", "Hf", "F", "Hf", "F", "Hf", "Hf", "O", "O", "F", "O", "Hf", "O", "O", "F", "O", "Hf", "F", "F", "F", "F", "H", "H", "F", "F"], "positions": [[4.261, 1.958, 4.916], [9.528, 8.735, 4.066], [10.165, 4.413, 4.75], [1.026, 4.792, 4.981], [-0.088, 9.996, 4.558], [4.146, 7.474, 2.655], [6.901, 8.256, 4.61], [1.971, 3.436, 3.627], [3.057, 7.979, 4.209], [5.046, 4.194, 6.951], [2.333, 1.742, 4.914], [5.618, 2.347, 6.356], [9.872, 0.572, 5.287], [7.57, 2.533, 5.751], [1.544, 9.102, 3.87], [0.983, 5.385, 6.872], [2.018, 6.307, 4.3], [8.725, 8.243, 5.782], [9.403, 6.454, 6.39], [8.717, 4.309, 6.109], [5.617, 9.168, 6.042], [10.53, 9.066, 6.431], [4.279, 2.08, 8.061], [5.564, 0.263, 6.567], [1.72, 0.124, 5.932], [3.958, 7.954, 6.117], [6.887, 7.56, 6.973], [8.797, 1.012, 6.78], [7.66, 9.826, 6.836], [9.74, 2.813, 7.216], [-0.152, 6.857, 7.828], [7.726, 4.499, 7.956], [0.732, 10.249, 7.7], [0.517, 3.438, 7.92], [1.548, 3.061, 6.13], [6.206, 5.764, 7.69], [1.466, 8.172, 7.661], [6.846, 1.814, 8.203], [5.192, 9.052, 8.168], [3.387, 7.977, 8.179], [6.962, 5.309, 5.578], [6.879, 6.044, 4.958], [6.892, 8.544, 3.691], [1.034, 0.885, 3.479], [0.503, 1.544, 3.021], [2.618, 3.776, 3.006], [4.565, 9.685, 4.312], [4.377, 10.627, 4.22], [3.936, 6.808, 2.0], [4.214, 6.15, 8.372], [4.052, 3.924, 8.84], [9.404, 8.115, 8.824], [9.927, 0.195, 8.263], [10.309, 5.043, 8.613], [5.822, 4.331, 9.636], [2.769, 10.162, 8.552], [5.175, 0.298, 8.649], [7.37, 8.743, 8.762], [0.952, 1.493, 8.346], [3.8, 2.76, 10.592], [7.466, 3.217, 9.528], [-0.069, 3.137, 10.232], [0.422, 6.84, 9.923], [4.64, 5.565, 12.745], [6.879, 6.848, 9.39], [0.42, 9.897, 9.703], [4.326, 0.264, 10.483], [6.657, 10.456, 9.588], [10.705, 1.066, 9.985], [8.328, 4.737, 10.735], [10.319, 5.123, 10.598], [8.731, 1.722, 10.338], [2.212, 10.11, 10.704], [2.059, 4.047, 9.18], [5.614, 1.551, 14.002], [7.9, 8.672, 10.952], [2.972, 8.101, 10.224], [10.164, 8.588, 10.754], [6.794, 5.611, 12.907], [7.521, 6.61, 11.238], [5.183, 3.634, 12.622], [7.906, 0.131, 11.336], [4.545, 1.538, 12.034], [1.507, 1.188, 11.011], [9.598, 10.472, 11.321], [6.052, -0.155, 12.249], [0.874, 5.005, 11.82], [1.92, 3.267, 11.109], [9.508, 6.806, 11.605], [3.328, 5.237, 11.343], [3.279, -0.019, 12.616], [0.958, 8.6, 11.836], [1.919, 6.851, 11.389], [3.158, 7.059, 13.061], [2.861, 2.577, 12.886], [5.511, 7.159, 11.746], [4.285, 5.228, 14.582], [6.551, 1.254, 13.866], [5.634, 2.407, 14.452], [6.374, 1.984, 11.047], [8.078, 0.99, 13.123]], "held_atoms": [0, 1, 2, 3, 4, 5, 6, 7, 8, 9, 10, 11, 12, 13, 14, 15, 16, 17, 18, 19, 20, 21, 22, 23, 24, 25, 26, 27, 28, 29, 30, 31, 32, 33, 34, 35, 36, 37, 38, 39, 40, 41, 42, 43, 44, 45, 46, 47, 48], "kicked_atoms": [74, 97, 98], "direction_of_the_kick": [0, 0, 1], "moves_of_over_0.2_Å_by_the_end_of_the_trial_at_1.717_eV": {"O 74": [-0.2, -0.05, 2.07], "F 80": [0.01, -0.15, 0.2], "F 85": [-0.08, 0.34, 0.27], "H 97": [-0.18, 0.26, 2.18], "H 98": [-0.48, 0.0, 1.81]}}, "run_times": ["r²SCAN relaxation in VASP (101 atoms): 622 s on 32 vCPUs (Intel Xeon).", "single point in VASP (r²SCAN), 7 runs (98 to 101 atoms): 66 to 541 s each on 32 vCPUs (AMD EPYC, Intel Xeon).", "single points of a free atom or molecule in VASP, in several spin states (r²SCAN), 4 runs (3 atoms): 35 to 58 s each on 16 vCPUs (AMD EPYC, Intel Xeon).", "a leg of a r²SCAN trajectory in VASP, 3 runs (101 atoms): 1,579 to 2,572 s each on 32 vCPUs (AMD EPYC).", "single points in VASP (r²SCAN, r²SCAN+rVV10, PBEsol, RPBE), 2 runs (98 to 101 atoms): 225 to 240 s each on 32 vCPUs (AMD EPYC, Intel Xeon).", "single points of a free atom or molecule in VASP, in several spin states (r²SCAN, r²SCAN+rVV10, PBEsol, RPBE) (3 atoms): 62 s on 16 vCPUs (AMD EPYC).", "r²SCAN single point in VASP, with Bader's charges by critic2 (101 atoms): 176 s on 32 vCPUs (AMD EPYC).", "single points in VASP (r²SCAN, HSE06), 2 runs (98 to 101 atoms): 714 to 927 s each on 32 vCPUs (AMD EPYC).", "single points of a free atom or molecule in VASP, in several spin states (r²SCAN, HSE06) (3 atoms): 86 s on 16 vCPUs (Intel Xeon)."]}